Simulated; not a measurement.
{"formula": "CsBr", "space_group": "Pm-3m", "property": "the optical frequencies, with the atoms that move in each", "method": {"name": "lattice dynamics at Γ, starting from the crystal as relaxed in AM05", "program": "VASP 6.6.1", "run_in": "AM05", "as_run": ["VASP calculated the vibrations at Γ from displacements in AM05, for the relaxed crystal."], "in_general": "The harmonic frequencies at the zone centre of the primitive cell are calculated in the ground state's own method and magnetic order, for a metal or an insulator. They leave out the longitudinal shift, anharmonicity and the rest of the zone, so they can't show that a crystal is stable. Against 15 or more crystals' measurements, r²SCAN's and HSE06's highest frequency was typically 2 or 3% off, more if soft. Our DFT code gives the force constants, or VASP the forces on displaced atoms, from which our own scripts take them. The scripts impose the crystal's symmetry and the acoustic sum rule, and find the modes."}, "notes": ["VASP calculated the vibrations at Γ from displacements in AM05, for the relaxed crystal."], "values": {"lowest_optical_vibration_at_Γ_in_cm⁻¹": 55, "highest_vibration_at_Γ_without_the_longitudinal_shift_in_cm⁻¹": 55}, "structure": {"cell": {"a": 4.339}, "sites": [["Cs", "1a", 0, 0, 0], ["Br", "1b", 0.5, 0.5, 0.5]], "relaxed_in": "AM05", "starting_structure": "a measured one from the Crystallography Open Database"}, "notes_on_the_results": {"notes": ["Optical vibrations at Γ in cm⁻¹: 55 (×3). Its kinetic energy is 62% Br and 38% Cs. In a polar crystal these are the transverse frequencies.", "Each element's frequency in cm⁻¹, if one of its atoms moved in every primitive cell, all in step, with the other atoms held, as a root mean square over sites and directions: Cs 34 and Br 44. The root mean square of all the frequencies at Γ, with the three acoustic ones as zero, is 39 cm⁻¹."]}, "run_times": {"this_calculation": ["VASP, AM05 forces in one displaced cell for Γ phonons, 2 runs (2 atoms, 108 k-points): 16 s each on 16 vCPUs (AMD EPYC)."]}}